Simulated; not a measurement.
{"material": "amorphous SiO₂/largely crystalline HfO₂ with an oxide layer of 50% Bi and 50% Sn, at 3.6×10¹⁴ cations/cm²", "family": "thinner and thicker dipole layers between amorphous silica and largely crystalline hafnia", "design": {"dopant": "Bi", "codopant": "Sn", "share": 50, "cations": 4}, "added_cations_1e14_per_cm2": {"Bi": 1.81, "Sn": 1.81}, "method": "Learned potentials made this structure. NEP89 quenched the two films, and PET-MAD relaxed them, and then, with every mass set to 25 u, melted the middle of the stack at 5000 K, held it at 3200 K for 4.5 ps, cooled it to 1400 K in 9 ps and then to 100 K, and relaxed it. r²SCAN at 500 eV (PAW, Γ point, dipole correction) then relaxed it for up to 12 steps, towards 0.12 eV/Å. Atoms tagged 0 stayed where the potentials put them, and those tagged 2 moved as one body. The undoped stacks' and crystalline oxides' values were calculated beforehand in the DFT code, with the same PAW files. A threshold shift is the vacuum step of a blank, which is the same stack with a layer of HfO₂, less this stack's. The blank's layer has as many cations as this one. What HSE06 adds to the blank is taken from a blank with eight. No cell was tested for whether bonds still join the silica to the hafnia.", "check_against_measurements": "At this dose the method failed its check. With La, Al and Y, mean shifts from the blank were 0.165 V off, where predicting no shift gives 0.166, though the three came out in the measured order. From the stack with no layer, which wasn't the check's zero, they were 0.05 V off. The measured values were interpolated or scaled from other doses, and the other elements and quantities are unchecked at this one. No measured shift was compared for Bi. No measured shift was compared for Sn.", "limits": "There is no silicon channel, gate metal or fixed charge, and the layer was put at the interface by hand. The potentials have no explicit long-range electrostatics. PET-MAD's energies favour large dipoles more than r²SCAN's do, so it probably exaggerates differences between layers. The slab's free faces can set its gap. The melt's height is fixed by an assumed volume for each oxide, which the added thickness mostly repeats.", "note": "This is one small glass. Its step scatters from glass to glass by 0.6 to 1.2 V, depending on the layer, so only the mean of many is a prediction. A state's shares are as the DFT code divides it among the atoms, and another division would give other shares.", "zero_of_the_shifts": "The blank only adds HfO₂ to HfO₂, which should shift nothing, yet its vacuum step lies 0.21 ± 0.05 V from that of the stack with no layer, for an unknown cause. So the zero of these shifts is unsure by about that much, and those from the blank were mostly more negative than the measured ones. This layer's mean shift is negative from the blank and positive from the stack with no layer, so the calculation doesn't show which way it moves a threshold.", "threshold_shift_of_all_cells_V": {"mean": -0.192, "standard_error": 0.061, "cells": 123, "mean_from_the_stack_with_no_layer": 0.01}, "r2SCAN": {"vacuum_step_hafnia_less_silica_eV": -2.106, "slab_gap_eV": 3.539, "highest_filled_state_shares": {"O": 0.85, "Si": 0.01, "Hf": 0.02, "Sn": 0.02, "Bi": 0.1}, "lowest_empty_state_shares": {"O": 0.48, "Si": 0.01, "Hf": 0.22, "Sn": 0.14, "Bi": 0.14}, "threshold_shift_V": 0.227, "largest_force_left_eV_per_angstrom": 0.11, "dopants": {"Bi": {"effective_coordination_number": 3.36, "oxygen_bond_angstrom": 2.19, "share_of_its_oxygens_on_Si": 0.14, "share_of_its_oxygens_on_Hf": 0.86}, "Sn": {"effective_coordination_number": 4.32, "oxygen_bond_angstrom": 1.991, "share_of_its_oxygens_on_Si": 0.12, "share_of_its_oxygens_on_Hf": 0.75}}, "Si_O_Si_bridges": 45, "oxygens_on_one_Si": 6, "O_O_bonds": 0}, "structure_from_the_learned_potentials": {"cell_angstrom": [10.5, 10.5, 28.0], "elements": "O Si Si O O Si Si O O Si O O O O O O Si Si O O O O O Si O O O O O Si O O Si Si Si O O O O O Si O Si O O Si O Si O O O O O O Si Si Si O Si O Si O O O O O Si Si Si O O O O O Hf O O O O O Hf O Hf O Hf O O O O Hf O O O O O Hf O Hf Hf O Hf O O Hf Hf O O O O Hf O O Hf O O Hf Hf O Hf Hf O Hf Hf O O O Hf O O O O Hf O Hf O O Hf Hf O O O O O O O Sn Bi O O O Bi Sn O O O", "tags": "10001001011011011111001100001111101001110010110010011001110010110010011122221221212122121122222112222121121211221221121211111121211221122211111111111111111", "positions_angstrom": [[1.526, 2.057, 10.891], [0.858, 0.258, 6.556], [0.683, 7.931, 6.208], [0.767, 7.976, 7.839], [7.717, 2.916, 13.129], [5.648, 7.048, 6.463], [1.409, 3.101, 6.621], [4.413, 5.639, 12.494], [6.904, 7.275, 5.411], [5.136, 1.443, 10.593], [0.143, 8.586, 11.894], [8.52, 2.298, 8.084], [5.479, 2.38, 11.862], [5.218, 10.44, 11.239], [2.857, 6.079, 7.928], [3.058, 9.564, 15.129], [1.676, 8.174, 11.394], [6.224, 2.286, 13.322], [8.766, 7.234, 11.176], [1.989, 9.137, 10.118], [10.346, 3.455, 6.363], [1.143, 9.414, 5.674], [1.474, 0.444, 13.297], [9.263, 8.744, 11.01], [4.306, 6.373, 5.807], [8.108, 4.556, 6.862], [7.948, 8.412, 7.495], [8.141, 2.042, 5.611], [7.925, 9.58, 11.52], [7.564, 2.53, 9.362], [9.125, 4.688, 11.634], [1.88, 6.715, 10.636], [5.275, 6.39, 11.382], [8.178, 8.204, 5.875], [6.334, 9.272, 11.069], [1.36, 10.481, 8.079], [1.685, 6.778, 5.68], [3.805, 1.918, 9.776], [6.46, 9.109, 9.476], [2.443, 8.512, 12.775], [8.206, 0.493, 6.164], [6.148, 6.028, 7.611], [8.928, 3.098, 12.069], [6.993, 0.261, 7.259], [10.292, 2.498, 12.71], [1.834, 9.464, 14.018], [1.627, 2.932, 8.208], [8.802, 3.104, 6.687], [9.885, 9.281, 9.603], [5.395, 8.51, 7.192], [6.852, 3.969, 9.113], [8.511, 2.396, 10.668], [4.4, 6.441, 10.0], [9.749, 0.4, 6.678], [2.838, 5.842, 6.334], [2.396, 2.775, 9.697], [8.224, 5.789, 10.804], [6.66, 5.608, 11.099], [6.639, 9.308, 7.928], [1.596, 1.596, 5.988], [1.35, 1.955, 12.555], [2.412, 4.269, 6.048], [1.703, 5.592, 13.974], [6.358, 1.481, 9.525], [9.667, 7.594, 5.685], [8.064, 9.692, 5.169], [2.928, 5.903, 9.595], [0.899, 9.18, 8.93], [7.376, 5.182, 8.18], [8.467, 5.835, 9.178], [5.733, 7.934, 11.746], [2.721, 4.345, 10.009], [4.589, 6.683, 21.019], [4.259, 8.432, 22.83], [3.11, 10.183, 22.404], [7.068, 4.933, 22.784], [8.173, 1.717, 18.352], [9.512, 8.436, 22.827], [7.11, 10.186, 20.824], [5.846, 1.397, 19.246], [0.446, 1.433, 21.298], [0.635, 5.072, 19.149], [5.703, 4.932, 21.306], [4.696, 5.846, 15.131], [3.113, 3.182, 22.402], [1.815, 4.938, 22.78], [3.641, 7.08, 17.394], [7.116, 6.677, 20.822], [6.056, 10.197, 16.85], [7.037, 10.294, 18.654], [4.586, 3.183, 21.011], [4.585, 10.186, 21.02], [9.837, 6.686, 21.014], [1.814, 1.433, 22.77], [9.511, 4.938, 22.831], [1.984, 10.362, 18.665], [5.598, 3.312, 17.125], [8.366, 6.683, 22.407], [5.701, 1.435, 21.309], [9.509, 1.429, 22.826], [8.364, 3.184, 22.412], [7.818, 6.186, 13.606], [1.861, 3.187, 20.818], [1.74, 3.193, 18.647], [4.541, 5.163, 17.094], [7.116, 3.184, 20.826], [8.478, 8.429, 15.505], [9.837, 3.187, 21.022], [2.878, 1.739, 17.992], [9.775, 1.228, 17.277], [9.831, 10.183, 21.009], [7.07, 8.433, 22.776], [9.904, 5.176, 17.379], [1.861, 10.18, 20.817], [1.865, 6.682, 20.818], [6.825, 3.162, 18.715], [7.233, 6.579, 18.688], [4.255, 1.438, 22.83], [4.325, 8.783, 16.424], [3.113, 6.682, 22.405], [6.324, 8.405, 19.113], [3.362, 4.634, 13.894], [2.014, 6.665, 18.633], [5.83, 8.544, 14.95], [2.461, 2.901, 13.234], [0.191, 3.167, 17.288], [0.452, 4.937, 21.303], [5.8, 5.024, 19.146], [1.818, 8.435, 22.774], [0.813, 6.764, 17.057], [1.08, 8.473, 19.109], [8.364, 10.182, 22.406], [7.067, 1.437, 22.785], [10.069, 8.509, 16.762], [8.991, 7.06, 17.92], [4.257, 4.929, 22.825], [0.45, 8.437, 21.299], [5.699, 8.434, 21.306], [8.227, 4.625, 18.361], [8.867, 9.809, 17.944], [3.052, 4.8, 18.489], [0.602, 1.425, 19.207], [8.797, 0.833, 15.646], [3.672, 9.652, 18.042], [3.269, 3.903, 15.956], [6.552, 6.674, 14.894], [4.262, 2.037, 16.009], [5.22, 3.123, 14.289], [0.737, 10.259, 17.07], [6.332, 6.387, 16.915], [10.195, 6.4, 13.847], [7.309, 10.052, 15.205], [0.618, 8.675, 14.809], [6.337, 0.778, 13.963], [9.586, 5.315, 15.501]]}, "structure_after_r2SCAN": {"cell_angstrom": [10.5, 10.5, 28.0], "elements": "O Si Si O O Si Si O O Si O O O O O O Si Si O O O O O Si O O O O O Si O O Si Si Si O O O O O Si O Si O O Si O Si O O O O O O Si Si Si O Si O Si O O O O O Si Si Si O O O O O Hf O O O O O Hf O Hf O Hf O O O O Hf O O O O O Hf O Hf Hf O Hf O O Hf Hf O O O O Hf O O Hf O O Hf Hf O Hf Hf O Hf Hf O O O Hf O O O O Hf O Hf O O Hf Hf O O O O O O O Sn Bi O O O Bi Sn O O O", "tags": "10001001011011011111001100001111101001110010110010011001110010110010011122221221212122121122222112222121121211221221121211111121211221122211111111111111111", "positions_angstrom": [[1.515, 2.287, 10.87], [0.858, 0.258, 6.556], [0.683, 7.931, 6.208], [0.767, 7.976, 7.839], [7.644, 3.327, 13.029], [5.648, 7.048, 6.463], [1.409, 3.101, 6.621], [4.385, 5.89, 12.38], [6.904, 7.275, 5.411], [5.139, 1.59, 10.56], [0.148, 8.698, 11.848], [8.52, 2.298, 8.084], [5.422, 2.687, 11.708], [5.245, 10.623, 11.286], [2.857, 6.079, 7.928], [3.144, 10.008, 14.961], [1.703, 8.268, 11.392], [6.123, 2.766, 13.178], [8.721, 7.426, 11.037], [2.011, 9.175, 10.088], [10.346, 3.455, 6.363], [1.143, 9.414, 5.674], [1.517, 0.744, 13.154], [9.266, 8.913, 10.97], [4.306, 6.373, 5.807], [8.108, 4.556, 6.862], [7.948, 8.412, 7.495], [8.141, 2.042, 5.611], [7.944, 9.762, 11.515], [7.599, 2.563, 9.372], [9.138, 4.927, 11.592], [1.906, 6.786, 10.663], [5.278, 6.595, 11.275], [8.178, 8.204, 5.875], [6.349, 9.454, 11.066], [1.36, 10.481, 8.079], [1.685, 6.778, 5.68], [3.8, 1.978, 9.723], [6.453, 9.195, 9.487], [2.476, 8.764, 12.717], [8.206, 0.493, 6.164], [6.148, 6.028, 7.611], [8.919, 3.352, 12.037], [6.993, 0.261, 7.259], [10.261, 2.753, 12.707], [1.911, 9.816, 13.895], [1.627, 2.932, 8.208], [8.802, 3.104, 6.687], [9.89, 9.409, 9.566], [5.395, 8.51, 7.192], [6.852, 3.969, 9.113], [8.545, 2.542, 10.682], [4.396, 6.651, 9.91], [9.749, 0.4, 6.678], [2.838, 5.842, 6.334], [2.424, 2.885, 9.66], [8.216, 5.961, 10.721], [6.644, 5.787, 10.982], [6.639, 9.308, 7.928], [1.596, 1.596, 5.988], [1.328, 2.257, 12.509], [2.412, 4.269, 6.048], [1.545, 6.019, 13.718], [6.401, 1.512, 9.544], [9.667, 7.594, 5.685], [8.064, 9.692, 5.169], [2.947, 6.004, 9.58], [0.899, 9.18, 8.93], [7.376, 5.182, 8.18], [8.49, 5.873, 9.117], [5.736, 8.112, 11.745], [2.807, 4.439, 9.974], [4.547, 7.445, 20.749], [4.217, 9.194, 22.56], [3.068, 10.945, 22.134], [7.026, 5.695, 22.514], [8.137, 2.482, 18.049], [9.47, 9.198, 22.557], [7.068, 10.948, 20.554], [5.82, 2.142, 18.976], [0.404, 2.195, 21.027], [0.578, 5.778, 18.921], [5.661, 5.694, 21.035], [4.478, 6.461, 14.943], [3.071, 3.945, 22.131], [1.773, 5.7, 22.51], [3.603, 7.761, 17.269], [7.074, 7.439, 20.552], [6.104, 10.84, 16.625], [7.054, 11.056, 18.41], [4.544, 3.945, 20.741], [4.543, 10.948, 20.749], [9.795, 7.449, 20.744], [1.772, 2.195, 22.5], [9.469, 5.7, 22.56], [1.949, 11.1, 18.386], [5.584, 4.024, 16.867], [8.324, 7.445, 22.137], [5.659, 2.197, 21.039], [9.467, 2.191, 22.555], [8.322, 3.946, 22.142], [7.681, 6.653, 13.451], [1.819, 3.949, 20.548], [1.688, 3.91, 18.381], [4.46, 5.82, 16.924], [7.074, 3.946, 20.556], [8.578, 9.144, 15.271], [9.795, 3.949, 20.752], [2.874, 2.452, 17.818], [9.738, 1.957, 16.973], [9.789, 10.945, 20.739], [7.028, 9.195, 22.506], [9.815, 5.868, 17.192], [1.819, 10.942, 20.547], [1.823, 7.445, 20.547], [6.798, 3.9, 18.459], [7.15, 7.336, 18.404], [4.213, 2.2, 22.56], [4.424, 9.376, 16.299], [3.071, 7.444, 22.135], [6.264, 9.166, 18.846], [3.2, 5.045, 13.773], [1.939, 7.372, 18.392], [5.856, 9.154, 14.711], [2.378, 3.254, 13.216], [0.152, 3.887, 17.051], [0.41, 5.699, 21.033], [5.716, 5.769, 18.869], [1.776, 9.197, 22.504], [0.745, 7.381, 16.813], [1.0, 9.208, 18.79], [8.322, 10.944, 22.136], [7.025, 2.199, 22.515], [10.106, 9.212, 16.56], [8.917, 7.789, 17.664], [4.215, 5.691, 22.554], [0.408, 9.199, 21.029], [5.657, 9.196, 21.035], [8.156, 5.403, 18.213], [8.887, 10.578, 17.718], [2.984, 5.514, 18.294], [0.561, 2.156, 18.942], [8.744, 1.526, 15.374], [3.642, 10.4, 17.758], [3.182, 4.465, 15.839], [6.292, 7.226, 14.553], [4.26, 2.615, 15.894], [5.129, 3.662, 14.1], [0.738, 11.022, 16.767], [6.192, 7.158, 16.644], [10.037, 6.831, 13.738], [7.334, 10.649, 14.978], [0.682, 9.128, 14.713], [6.195, 1.292, 13.858], [9.404, 5.721, 15.344]]}, "run_times": ["melt and quench of 2 cells with the learned potential PET-MAD, 64 runs (155 atoms): 1,879 to 5,284 s each on 4 vCPUs (AMD EPYC, Intel Xeon).", "r²SCAN relaxation, 128 runs (155 atoms): 81 to 1,087 s each on 16 vCPUs (AMD EPYC, Intel Xeon).", "HSE06 single point, 4 runs (155 atoms): 502 to 830 s each on 16 vCPUs (AMD EPYC, Intel Xeon)."]}